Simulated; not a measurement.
{"formula": "CsLaIn2Br6", "space_group": "R3", "property": "relaxed structure and formation energy", "method": {"name": "r²SCAN+rVV10", "program": "dft"}, "notes": ["A learned potential took the relaxation's first steps, and DFT finished it. No distortion of lower symmetry was looked for, except any that an order of spins or orbitals brings, so the crystal may be unstable against one.", "The hull is built from a list of measured and predicted phases of these elements, in the same method. Most of those were relaxed by a learned potential and then loosely by DFT, which in a few left the potential's cell as it was.", "A label such as In1 counts that element's sites, in the structure's order.", "Our list of phases has no other structure of this formula, so none was compared.", "The gap of a halide in r²SCAN+rVV10 is typically 25 to 35% too narrow, by our tests."], "caution": "Some of these results are doubtful; see the notes after them.", "values": {"formation_energy_eV_per_atom": -1.559, "energy_above_hull_meV_per_atom": 86, "cohesive_energy_eV_per_atom": 3.48, "band_gap_eV": 3.11, "gap_is_direct": false, "least_direct_gap_eV": 3.17, "density_g_per_cm3": 4.17, "volume_Å3_per_atom": 39.07, "magnetic_order": "none", "dimensions_of_bonding": 3, "is_polar": true, "nearest_neighbours_Å": {"La–Br": 2.93, "In–Br": 3.1, "Cs–Br": 3.47}, "neighbours": {"Cs": "6 Br (3 at 3.47 and 3 at 3.68 Å)", "La": "6 Br (3 at 2.93 and 3 at 2.97 Å) [LaBr₆ octahedron, angles 79 to 101°]", "In1": "6 Br (3 at 3.10 and 3 at 3.42 Å)", "In2": "6 Br (3 at 3.27 and 3 at 3.28 Å)", "Br1": "1 La at 2.93 Å, 2 In at 3.28 and 3.42 Å and 1 Cs at 3.68 Å", "Br2": "1 La at 2.97 Å, 2 In at 3.10 and 3.27 Å and 1 Cs at 3.47 Å"}, "lowest_mixture_of_other_formulas": [{"formula": "Cs2LaBr5", "space_group": "Pnma", "share_of_atoms": 0.4, "formation_energy_eV_per_atom": -2.219, "structure_is_from": "the Materials Project"}, {"formula": "LaIn2Br5", "space_group": "Pnma", "share_of_atoms": 0.4, "formation_energy_eV_per_atom": -1.522, "structure_is_from": "Alexandria"}, {"formula": "InBr", "space_group": "Cmcm", "share_of_atoms": 0.2, "formation_energy_eV_per_atom": -0.741, "structure_is_from": "the Materials Project"}], "energy_above_that_mixture_meV_per_atom": 86}, "structure": {"cell": {"a": 8.462, "c": 18.9}, "sites": [["Cs", "3a", 0, 0, 0], ["La", "3a", 0, 0, 0.4569], ["In", "3a", 0, 0, 0.2345], ["In", "3a", 0, 0, 0.7584], ["Br", "9b", 0.0603, 0.3316, 0.5297], ["Br", "9b", 0.0441, 0.7657, 0.3506]], "relaxed_in": "r²SCAN+rVV10", "before_relaxation": {"source": "a calculated one from the Alexandria database", "space_group": "R3", "cell": {"a": 8.363, "c": 21.976}, "sites": [["Cs", "3a", 0, 0, 0], ["La", "3a", 0, 0, 0.4831], ["In", "3a", 0, 0, 0.2857], ["In", "3a", 0, 0, 0.7977], ["Br", "9b", 0.0211, 0.3123, 0.5519], ["Br", "9b", 0.0415, 0.7518, 0.3944]]}}, "notes_on_the_results": {"notes": ["The crystal's relaxation moved far from the starting structure.", "Through its 6 Br, La shares a face with 1 In, edges with 3 In, and corners with 3 In. Through its 6 Br, In1 shares a face with 1 La, and corners with 3 La and 6 In (In–Br–In 113 to 144°). Through its 6 Br, In2 shares edges with 3 La, and corners with 6 In (In–Br–In 113 to 144°). That count leaves out Cs.", "The formation energy is relative to bcc Cs, double hcp La, fcc In and solid Br₂.", "No moments survive from a start with parallel spins.", "The band gap is indirect, from Γ to a point near k = (0.52, −0.37, 0.94). The least direct gap lies at Γ. Here k is in the reciprocal axes of the conventional cell."], "on_the_method": {"known_error": "On compounds with a large volume per atom in our tests, it missed measured formation enthalpies by 0.06 eV per atom and volumes by 1.7% on average. Its competing phases and elements may have used any of our builds. Put on one zero, their energies agreed within 0.13 meV per atom in nine of ten, but about one magnetic run in fifty ended in another state."}}, "run_times": {"relaxation_and_ground_state": ["The learned potential PET-MAD, first guess at the structure, which DFT may not use (10 atoms): 11 s on 4 vCPUs (Intel Xeon).", "r²SCAN+rVV10 single point (10 atoms, 3×3×3 k-mesh, spin-polarised): 18 s on 4 vCPUs (Intel Xeon).", "r²SCAN+rVV10 relaxation, 2 runs (10 atoms): 8 s (98 k-points, 2 steps) and 18 s (3×3×3 k-mesh, 9 steps) on 16 vCPUs (Intel Xeon).", "r²SCAN+rVV10 relaxation (10 atoms, 3×3×3 k-mesh, 2 steps): 10 s on 4 vCPUs (Intel Xeon).", "r²SCAN+rVV10 single point with band energies (10 atoms, 3×3×3 k-mesh, bands at 47 k-points): 8 s on 16 vCPUs (Intel Xeon).", "r²SCAN+rVV10 single point with band energies (10 atoms, 3×3×3 k-mesh, bands at 26 k-points): 13 s on 4 vCPUs (Intel Xeon).", "Together these used 13 vCPU-minutes."]}}